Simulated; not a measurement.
{"formula": "Sr(NH2)2", "space_group": "P2_1/c", "property": "elastic stiffness", "method": {"name": "r²SCAN, from the stresses under strains of about 1% with the atoms relaxed, at 0 K", "program": "dft", "known_error": "In our tests of r²SCAN on semiconductors and insulators without moments, the bulk modulus was typically 6% from the measured one (167 crystals), and the shear modulus 4%, mostly too high (57)."}, "notes": ["The constants are the independent ones, in Voigt's notation, with x along a and y in the plane of a and b.", "The first three moduli are a polycrystal's, as Hill's means of Reuss's and Voigt's bounds, and they give the sound speeds and the Debye temperature. The hydrostatic bulk modulus is a single crystal's, in the limit of zero pressure. The minimum conductivity is Cahill's estimate of what vibrations alone would carry in the same solid fully disordered, at high temperature, and isn't the crystal's.", "An elastically stable crystal can still have unstable vibrations.", "The remaining notes are on the crystal's structure and ground state.", "The gap in r²SCAN is typically 20 to 30% too narrow, by our tests."], "caution": "Some of these results are doubtful; see the notes after them.", "values": {"bulk_modulus_GPa": 26.3, "shear_modulus_GPa": 9.1, "young_modulus_GPa": 24.6, "poisson_ratio": 0.34, "elastically_stable": true, "elastic_constants_GPa": {"C11": 33.3, "C12": 18.6, "C13": 19.4, "C22": 42.0, "C23": 29.7, "C33": 32.3, "C44": 24.9, "C55": 14.8, "C66": 15.2, "C15": -4.2, "C25": 13.7, "C35": 4.3, "C46": 14.3}, "density_g_per_cm3": 2.45, "hydrostatic_bulk_modulus_GPa": 25.5, "bulk_modulus_bounds_GPa": [25.5, 27.0], "shear_modulus_bounds_GPa": [4.6, 13.6], "universal_anisotropy_index": 9.8, "bulk_over_shear_modulus": 2.88, "young_moduli_along_x_y_z_GPa": [14.8, 6.4, 8.4], "linear_compressibilities_along_x_y_z_per_TPa": [14.9, 11.4, 12.9], "longitudinal_sound_speed_km_per_s": 3.96, "transverse_sound_speed_km_per_s": 1.93, "mean_sound_speed_km_per_s": 2.17, "debye_temperature_K": 285, "minimum_lattice_thermal_conductivity_W_per_m_K": 0.85}, "measured": ["Measured on Sr(NH2)2 (anatase type, I41/amd): density 2.45 g/cm³ (pycnometry)."], "structure": {"cell": {"a": 6.734, "b": 7.682, "c": 6.644, "beta": 109.59}, "sites": [["Sr", "4e", 0.2498, 0.1218, 0.0013], ["N", "4e", 0.0077, 0.646, 0.2798], ["N", "4e", 0.4738, 0.1137, 0.7482], ["H", "4e", 0.0417, 0.5998, 0.1508], ["H", "4e", 0.1232, 0.737, 0.342], ["H", "4e", 0.3971, 0.6771, 0.7642], ["H", "4e", 0.4324, 0.0309, 0.6201]], "relaxed_in": "r²SCAN", "starting_structure": "a calculated one from the Materials Project"}, "ground_state": {"method": "r²SCAN", "program": "dft", "energy_above_hull_meV_per_atom": 0, "magnetic_order": "none"}, "notes_on_the_results": {"notes": ["The crystal is so anisotropic that its polycrystal's shear modulus, and what follows from that, is only a rough guide."]}, "run_times": {"this_property": ["r²SCAN relaxation in a fixed cell for the elastic constants, 9 runs (28 atoms, 60 k-points): from 10 s (2 steps) to 22 s (5 steps) on 16 vCPUs (AMD EPYC), summing to 2.4 min."]}}